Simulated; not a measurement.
{"formula": "Ra2MgCl6", "space_group": "P2_1/c", "property": "electric field gradients and quadrupole couplings", "method": {"name": "r²SCAN+rVV10", "program": "dft", "known_error": "In our tests on 74 crystals, 83 quadrupole couplings of various elements lay typically 10% from the measured ones, and within 25% four times in five, though small ones can be far off."}, "notes": ["The gradients are for atoms at rest. Vzz is the tensor's principal value of largest size. A coupling is the size of eQVzz/h, for the isotope's tabulated quadrupole moment Q (Stone, IAEA, INDC(NDS)-0833, 2021). A site's number counts its element's sites in the structure's order.", "We haven't compared a gradient at Ra with measurement, so the known error doesn't cover it.", "The values leave out spin–orbit coupling.", "The remaining notes are on the crystal's structure and ground state.", "Nearly all the compounds of Ra from which the hull is built are copies of like elements' compounds, so a missing competing phase is likelier than usual.", "The gap of a halide in r²SCAN+rVV10 is typically 25 to 35% too narrow, by our tests."], "caution": "Some of these results are doubtful; see the notes after them.", "values": {"sites": {"Ra": {"Vzz_1e21_V_per_m2": 9.2, "asymmetry": 0.65}, "Mg": {"Vzz_1e21_V_per_m2": -0.069, "asymmetry": 0.94, "isotope": "25Mg", "quadrupole_coupling_size_MHz": 0.333, "highest_NQR_line_MHz": 0.089}, "Cl1": {"Vzz_1e21_V_per_m2": -1.07, "asymmetry": 0.58, "Vzz_axis": "at 43° to its shortest bond (to Mg)", "isotope": "35Cl", "quadrupole_coupling_size_MHz": 2.11, "highest_NQR_line_MHz": 1.11}, "Cl2": {"Vzz_1e21_V_per_m2": -1.88, "asymmetry": 0.43, "Vzz_axis": "at 52° to its shortest bond (to Mg)", "isotope": "35Cl", "quadrupole_coupling_size_MHz": 3.71, "highest_NQR_line_MHz": 1.91}, "Cl3": {"Vzz_1e21_V_per_m2": -1.49, "asymmetry": 0.68, "Vzz_axis": "at 55° to its shortest bond (to Mg)", "isotope": "35Cl", "quadrupole_coupling_size_MHz": 2.94, "highest_NQR_line_MHz": 1.58}}}, "structure": {"cell": {"a": 6.993, "b": 6.97, "c": 12.091, "beta": 125.12}, "sites": [["Ra", "4e", 0.2575, 0.0329, 0.7512], ["Mg", "2a", 0, 0, 0], ["Cl", "4e", 0.2018, -0.0034, 0.2469], ["Cl", "4e", 0.2398, 0.7242, 0.0217], ["Cl", "4e", 0.2989, 0.2192, 0.025]], "relaxed_in": "r²SCAN+rVV10", "starting_structure": "a guess, made by putting other elements into another crystal's structure, with its cell estimated from like compounds, by learned potentials and a fit to DFT's volumes"}, "ground_state": {"method": "r²SCAN+rVV10", "program": "dft", "energy_above_hull_meV_per_atom": 3, "magnetic_order": "none"}, "notes_on_the_results": {"notes": ["By Löwdin's projections, Cl1's p orbital along the axis of Vzz holds 1.87 electrons, and the two across it 1.85 each on average; Cl2's p orbital along the axis of Vzz holds 1.88 electrons, and the two across it 1.85 each on average; Cl3's p orbital along the axis of Vzz holds 1.87 electrons, and the two across it 1.85 each on average. These counts move charge from anions to cations, so they compare only between sites with like neighbours, and to about 0.03 electron. In our tests an imbalance of under 0.2 electron followed the gradient poorly.", "Where the asymmetry is near 1, Vzz's sign and axis say little."]}, "run_times": {"this_property": ["r²SCAN+rVV10 single point with electric field gradients (18 atoms, 90 k-points): 21 s on 16 vCPUs (Intel Xeon).", "r²SCAN+rVV10 single point (18 atoms, 90 k-points): 27 s on 16 vCPUs (Intel Xeon).", "Together these used 13 vCPU-minutes."]}}